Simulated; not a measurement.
{"formula": "Mg6PdCd2", "space_group": "P-62m", "property": "optical response and colour of a metal", "method": {"name": "r²SCAN", "program": "dft", "known_error": "In our tests on 21 metals, its reflectance near 633 nm missed the measured one by 4 percentage points in the median, but by 19 to 28 in copper, TiN and AuAl₂, and in an earlier test by 38 in VN."}, "notes": ["The spectrum is that of independent particles, without local fields or spin–orbit coupling. The free electrons' damping isn't calculated, but taken as 0.1 eV. The transitions between bands are smeared by 0.1 eV, and their lifetimes, which would smooth peaks and dips, are left out.", "A reflectance is a flat surface's at normal incidence, and the colour is that of its mirror reflection in daylight. They and ε are means over polarisations. The film is free-standing and has that mean ε, and the sunlight is AM1.5G. The sphere is far smaller than the wavelength, and a value for a range is a mean over photon energy.", "The lowest plasmon is taken as the first energy at which ε₁ rises through zero with an ε₂ under 2, or under 5 if that zero is sharp. The strongest peak of energy loss can lie far higher. Over 8 eV ε₁ often grazes zero, so the plasmon can be many eV wide, and another zero could have counted. Its energy hasn't been tested against measurement."], "values": {"unscreened_plasma_energy_of_free_electrons_eV": 6.01, "least_unscreened_plasma_energy_over_polarisations_eV": 5.66, "polarisation_of_plasmon_and_onset": "none, as they are those of the mean ε", "lowest_plasmon_eV": 9.75, "interband_onset_eV": null, "reflectance_percent": {"450 nm": 82, "550 nm": 80, "633 nm": 79, "650 nm": 79}, "permittivity_at_633_nm": {"ε1": -24, "ε2": 22}, "interband_ε2": {"0.5 eV": 131, "0.75 eV": 77, "1 eV": 49, "1.25 eV": 29, "1.5 eV": 27, "2 eV": 20, "3 eV": 5.1, "5 eV": 1.7}, "plasmonic_quality_−ε1/ε2_at_633_nm": 1.1, "colour_CIELAB": {"L*": 92, "a*": -1, "b*": -1, "C*": 2}, "sunlight_absorbed_by_an_opaque_piece_percent": 19, "daylight_through_a_10_nm_film_percent": 18, "width_of_hyperbolic_range_eV": 0.0, "absorption_of_a_small_sphere_in_water_um2_per_um3": {"400 to 700 nm": 8.7, "700 to 1350 nm": 2.7}, "mean_interband_ε2_from_800_to_2500_nm": 57}, "structure": {"cell": {"a": 8.075, "c": 3.238}, "sites": [["Mg", "3f", 0.3693, 0, 0], ["Mg", "3g", 0.7343, 0, 0.5], ["Pd", "1a", 0, 0, 0], ["Cd", "2d", "1/3", "2/3", 0.5]], "relaxed_in": "r²SCAN", "starting_structure": "a calculated one from the Open Quantum Materials Database"}, "ground_state": {"method": "r²SCAN", "program": "dft", "energy_above_hull_meV_per_atom": 0, "magnetic_order": "none"}, "notes_on_the_results": {"notes": ["The free electrons' plasma energy is 6.01 eV (6.2 across c and 5.7 along c). With the transitions between bands, the lowest plasmon lies at 9.75 eV, where the mean ε₁ rises through zero and ε₂, with the free electrons' part, is 0.72.", "The mean ε₂ of the transitions between bands is already over 1 at 0.3 eV, the lowest energy that is looked at, so no onset is given. A clear window, in which it stays under 1 just above the plasmon, is looked for only where the plasmon lies under 5 eV.", "At 633 nm, depending on the polarisation, it reflects 77% across c and 84% along c, a contrast of 7 points.", "Between 0.5 and 5 eV, a small sphere of it in water absorbs with its most prominent peak at 1.43 eV, where its cross-section for each volume is 4.7 μm² per μm³ and ε is −9.5 + 23i for the polarisation that absorbs most. By 5 eV that cross-section has risen further, to 299. The sphere's plasmon needs ε₁ near −3.5 and a small ε₂."]}, "run_times": {"this_property": ["r²SCAN single point with independent-particle optics (9 atoms, 468 k-points, 118 bands, k·p interpolation between the k-points): 1.9 min on 4 vCPUs (Intel Xeon)."]}}